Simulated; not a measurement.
{"formula": "Cu3P4S3Br3", "space_group": "Pnma", "property": "relaxed structure and formation energy", "method": {"name": "r²SCAN", "program": "dft", "known_error": "On compounds other than oxides and halides in our tests, it missed measured formation enthalpies by 0.06 eV per atom and volumes by 1.6% on average. Its competing phases and elements may have used any of our builds. Put on one zero, their energies agreed within 0.13 meV per atom in nine of ten, but about one magnetic run in fifty ended in another state."}, "notes": ["The hull is built from a list of measured and predicted phases of these elements, in the same method. Most of those were relaxed by a learned potential and then loosely by DFT, which in a few left the potential's cell as it was.", "In our tests the cohesive energies of 22 transition metals missed by 0.4 eV per atom on average, and a compound carries its elements' errors in proportion.", "A label such as Cu1 counts that element's sites, in the structure's order.", "Our list of phases has no other structure of this formula, so none was compared.", "r²SCAN binds monovalent Cu in halides too weakly against divalent Cu and the metal, by 0.3 to 0.5 eV for each Cu atom in our tests against measurement. So it makes the real CuCl, CuBr and CuI unstable, and halides with less Cu too stable.", "r²SCAN puts Cu's and Ag's filled d levels too high, so such a compound's gap is typically 0.6 to 1.1 eV too narrow, and can close."], "structure": {"cell": {"a": 18.899, "b": 9.852, "c": 6.611}, "sites": [["Cu", "4c", 0.1335, 0.25, -0.0224], ["Cu", "8d", 0.1843, 0.0172, 0.4688], ["P", "4c", 0.0232, 0.25, 0.8982], ["P", "4c", 0.3508, 0.25, 0.5622], ["P", "8d", 0.1147, 0.6345, 0.3373], ["S", "4c", 0.4415, 0.25, 0.3818], ["S", "8d", 0.0086, 0.5856, 0.2837], ["Br", "4c", 0.1566, 0.25, 0.3414], ["Br", "8d", 0.1959, 0.0488, 0.836]], "relaxed_in": "r²SCAN", "before_relaxation": {"source": "a calculated one from the Materials Project", "space_group": "Pnma", "cell": {"a": 18.887, "b": 9.937, "c": 6.658}, "sites": [["Cu", "4c", 0.1334, 0.25, 0.0001], ["Cu", "8d", 0.1832, 0.019, 0.4913], ["P", "4c", 0.022, 0.25, 0.903], ["P", "4c", 0.348, 0.25, 0.5777], ["P", "8d", 0.1137, 0.6344, 0.3487], ["S", "4c", 0.4368, 0.25, 0.3881], ["S", "8d", 0.008, 0.586, 0.2819], ["Br", "4c", 0.1495, 0.25, 0.3671], ["Br", "8d", 0.1956, 0.0471, 0.8598]]}}, "values": {"formation_energy_eV_per_atom": -0.328, "energy_above_hull_meV_per_atom": 14, "cohesive_energy_eV_per_atom": 3.26, "band_gap_eV": 1.72, "gap_is_direct": false, "least_direct_gap_eV": 1.73, "density_g_per_cm3": 3.51, "volume_Å3_per_atom": 23.67, "magnetic_order": "none", "dimensions_of_bonding": 3, "is_polar": false, "nearest_neighbours_Å": {"P–S": 2.09, "Cu–P": 2.15, "Cu–Br": 2.44}, "neighbours": {"Cu1 and Cu2": "1 P at 2.15 to 2.17 Å and 3 Br at 2.44 to 2.51 Å [CuPBr₃ tetrahedron, angles 103 to 122°]", "P1": "3 S (2 at 2.10 and 1 at 2.12 Å) and 1 Cu at 2.15 Å", "P2": "1 S at 2.09 Å and 2 P at 2.24 Å", "P3": "1 S at 2.09 Å, 1 Cu at 2.17 Å and 2 P at 2.24 and 2.28 Å", "S1 and S2": "2 P at 2.09 to 2.12 Å (101 to 102° apart)", "Br1 and Br2": "3 Cu at 2.44 to 2.51 Å"}, "lowest_mixture_of_other_formulas": [{"formula": "Cu7P12S9Br7", "space_group": "P6_3mc", "share_of_atoms": 0.84, "formation_energy_eV_per_atom": -0.334, "structure_is_from": "OQMD"}, {"formula": "Cu3Br4", "space_group": "P-43m", "share_of_atoms": 0.11, "formation_energy_eV_per_atom": -0.432, "structure_is_from": "OQMD"}, {"formula": "Cu3PS4", "space_group": "Pmn2_1", "share_of_atoms": 0.03, "formation_energy_eV_per_atom": -0.372, "structure_is_from": "the Materials Project"}, {"formula": "Cu2P7", "space_group": "C2/m", "share_of_atoms": 0.021, "formation_energy_eV_per_atom": -0.154, "structure_is_from": "the Materials Project"}], "energy_above_that_mixture_meV_per_atom": 14}, "notes_on_the_results": {"notes": ["DFT reaches this structure both by itself and after a learned potential has taken the relaxation's first steps. No distortion of lower symmetry was looked for, except any that an order of spins or orbitals brings, so the crystal may be unstable against one.", "Through its 3 Br, each Cu shares corners with 6 Cu (Cu–Br–Cu 112 to 133°). Through its 3 S, P1 shares corners with 3 P (P–S–P 101 to 102°). Through their 1 S, P2 and P3 each share a corner with 1 P (P–S–P 101 to 102°).", "The formation energy is relative to fcc Cu, black P (measured enthalpies usually start from red P or else from white P, which lies higher), orthorhombic S₈ and solid Br₂.", "The relaxed crystal is itself among the listed phases, one from the Materials Project, and the Materials Project or the COD lists a sample in its space group.", "No moments survive from a start with parallel spins.", "The band gap is indirect, from Γ to a point near k = (0, 0, 0.33). The least direct gap lies at Γ. Here k is in the reciprocal axes of the conventional cell."]}, "run_times": {"relaxation_and_ground_state": ["The learned potential PET-MAD, first guess at the structure, which DFT may not use (52 atoms): 14 s on 4 vCPUs (AMD EPYC).", "r²SCAN single point, 3 runs (52 atoms): from 17 s (8 k-points, spin-polarised) to 26 s (32 k-points) on 16 vCPUs (AMD EPYC), summing to 63 s.", "r²SCAN relaxation, 2 runs (52 atoms, 6 steps): 19 s (6 k-points) and 26 s (8 k-points) on 16 vCPUs.", "r²SCAN single point with band energies, 2 runs (52 atoms, 8 k-points): 17 s (bands at 11 k-points) and 45 s (bands at 40 k-points) on 16 vCPUs (AMD EPYC).", "Together these used 46 vCPU-minutes."]}}